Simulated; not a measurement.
{"formula": "LaRh4B4", "space_group": "P4_2/n", "property": "plasma frequency and Fermi velocity", "method": {"name": "r²SCAN", "program": "The DFT code and BoltzTraP2 26.3.1", "known_error": "In our tests on 28 metals, its plasma frequencies missed the measured ones by 13% in the median and were mostly too high, most of all in the magnets Fe and FeSn, at 1.7 and 2.6 times the measured."}, "notes": ["BoltzTraP2 interpolated the bands from 888 irreducible k-points. The sums over the Fermi surface are at 300 K, without spin–orbit coupling. The plasma frequency is Drude's, unscreened. All electrons are taken to have one mean free path λ, which isn't calculated. Correlations that make electrons heavier are left out."], "values": {"plasma_frequency_eV": 2.33, "rms_fermi_velocity_1e5_m_per_s": 3.08, "resistivity_times_mean_free_path_1e-16_ohm_m2": 29.7, "lowest_plasma_frequency_eV": 1.76, "highest_plasma_frequency_eV": 3.19, "resistivity_times_mean_free_path_along_best_axis_1e-16_ohm_m2": 17.8, "resistivity_times_mean_free_path_along_worst_axis_1e-16_ohm_m2": 44.6}, "structure": {"origin_choice": 2, "cell": {"a": 7.599, "c": 3.989}, "sites": [["La", "2a", 0.25, 0.25, 0.25], ["Rh", "8g", 0.0946, 0.6389, 0.1427], ["B", "8g", 0.0373, 0.9111, 0.144]], "relaxed_in": "r²SCAN", "starting_structure": "a calculated one from the Alexandria database"}, "ground_state": {"method": "r²SCAN", "program": "dft", "energy_above_hull_meV_per_atom": 19, "magnetic_order": "none"}, "notes_on_the_results": {"notes": ["The plasma frequency is 1.76 eV in the ab plane and 3.19 along c, with a root mean square of 2.33. On their own k-mesh, these sums have 0.28 states per eV and atom at the Fermi level.", "The resistivity times λ is 44.6 × 10⁻¹⁶ Ω m² in the ab plane and 17.8 along c, with a harmonic mean of 29.7."]}, "run_times": {"this_property": ["r²SCAN single point with band energies, 7 runs (18 atoms, 192 k-points): from 11 s (bands at 50 k-points) to 33 s (bands at 888 k-points) on 16 vCPUs, summing to 2.5 min.", "BoltzTraP2, band interpolation and Boltzmann transport, 4 runs (18 atoms, 6 bands): from 3 s (50 irreducible k-points) to 7 s (888 irreducible k-points) on 4 vCPUs (AMD EPYC), summing to 17 s.", "Together these used 41 vCPU-minutes."]}}